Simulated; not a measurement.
{"formula": "MgCo2Sn4", "space_group": "R-3m", "property": "plasma frequency and Fermi velocity", "method": {"name": "r²SCAN", "program": "The DFT code and BoltzTraP2 26.3.1", "known_error": "In our tests on 28 metals, its plasma frequencies missed the measured ones by 13% in the median and were mostly too high, most of all in the magnets Fe and FeSn, at 1.7 and 2.6 times the measured."}, "notes": ["BoltzTraP2 interpolated the bands from 169 irreducible k-points. The sums over the Fermi surface are at 300 K, without spin–orbit coupling. The plasma frequency is Drude's, unscreened. All electrons are taken to have one mean free path λ, which isn't calculated. Correlations that make electrons heavier are left out.", "The remaining notes are on the crystal's structure and ground state.", "r²SCAN puts the magnetic metals Cr, Fe and Co too low in energy beside many of their compounds, so one that has been made can seem unstable, most of all where that element is among its competing phases. r²SCAN puts grey tin, the reference for Sn, about 0.1 eV per atom too far below white tin, the metal (against the real difference in Mehl et al., arXiv:2010.07168). So a metal's formation energy can be about 0.1 eV too high for each Sn atom, as our fit to measured intermetallics also finds, with a wide scatter. That changes its energy above the hull only where elemental Sn is a competing phase."], "values": {"plasma_frequency_eV": 4.62, "rms_fermi_velocity_1e5_m_per_s": 5.79, "resistivity_times_mean_free_path_1e-16_ohm_m2": 13.6, "lowest_plasma_frequency_eV": 2.41, "highest_plasma_frequency_eV": 5.39, "resistivity_times_mean_free_path_along_best_axis_1e-16_ohm_m2": 10.1, "resistivity_times_mean_free_path_along_worst_axis_1e-16_ohm_m2": 46.3}, "structure": {"cell": {"a": 4.248, "c": 27.127}, "sites": [["Mg", "3a", 0, 0, 0], ["Co", "6c", 0, 0, 0.1002], ["Sn", "6c", 0, 0, 0.1996], ["Sn", "6c", 0, 0, 0.3988]], "relaxed_in": "r²SCAN", "starting_structure": "a calculated one from the Alexandria database"}, "ground_state": {"method": "r²SCAN", "program": "dft", "energy_above_hull_meV_per_atom": 72, "magnetic_order": "none"}, "notes_on_the_results": {"notes": ["The plasma frequency is 5.39 eV in the ab plane and 2.41 along c, with a root mean square of 4.62. On their own k-mesh, these sums have 0.49 states per eV and atom at the Fermi level.", "The resistivity times λ is 10.1 × 10⁻¹⁶ Ω m² in the ab plane and 46.3 along c, with a harmonic mean of 13.6."]}, "run_times": {"this_property": ["r²SCAN single point with band energies, 2 runs (7 atoms, 392 k-points): 15 s (bands at 66 k-points) and 16 s (bands at 169 k-points) on 4 vCPUs (AMD EPYC).", "r²SCAN single point with band energies (7 atoms, 392 k-points, bands at 320 k-points): 14 s on 16 vCPUs (AMD EPYC).", "BoltzTraP2, band interpolation and Boltzmann transport, 2 runs (7 atoms, 6 bands): 5 s (66 irreducible k-points) and 6 s (169 irreducible k-points) on 4 vCPUs (AMD EPYC).", "Together these used 6.5 vCPU-minutes."]}}